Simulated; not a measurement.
{"formula": "Cu2ZnSiSe3S", "space_group": "Cm", "property": "Pockels effect", "method": {"name": "r²SCAN perturbation theory for χ⁽²⁾, the Raman tensors, the Born charges and the vibrations at Γ, in a clamped cell at 0 K and at low optical frequency", "program": "The DFT code, with our own scripts for combining those by Veithen, Gonze and Ghosez's formula", "known_error": "In our tests on three crystals whose gaps in r²SCAN are under 1.5 eV, CdSe's r was 0.9 times the measured one, GaAs's 1.4 times, and CuCl's had the wrong sign."}, "notes": ["r is in Voigt's notation, with x along a, y along b and z normal to both. Symmetry gives the entries that aren't listed, and all change sign in the inverted crystal.", "Each largest value is over all polarisations of the light and directions of the field. The field's sense, which isn't given, is the one that makes r positive, and its parts' signs follow that.", "A field E changes the refractive index n by −n³rE/2.", "Copper's filled 3d levels lie too high in r²SCAN, which often makes the gap far too narrow, so the electrons' response may be several times too large.", "The electrons' and the ions' parts are given for the six largest entries only.", "The remaining notes are on the crystal's structure and ground state.", "r²SCAN puts Cu's and Ag's filled d levels too high, so such a compound's gap is typically 0.6 to 1.1 eV too narrow, and can close."], "values": {"largest_r_pm_per_V": 1.94, "largest_n3r_pm_per_V": 43.9, "largest_n3r_over_the_permittivity_along_the_field_pm_per_V": 4.25, "of_the_largest_r": {"light_polarised": "at θ = 50° from z and φ = 93° from x", "field": "at θ = 58° from z and φ = 90° from x", "electrons_part_pm_per_V": 1.65, "ions_part_pm_per_V": 0.29, "clamped_permittivity_along_the_field": 10.4, "vibrations_that_give_most": [{"frequency_cm-1": 202, "part_pm_per_V": 0.33, "kinetic_energy": "62% on Se and 29% on Zn"}, {"frequency_cm-1": 166, "part_pm_per_V": -0.19, "kinetic_energy": "36% on Cu, 34% on Se and 27% on Zn"}, {"frequency_cm-1": 297, "part_pm_per_V": 0.17, "kinetic_energy": "82% on S and 13% on Cu"}]}, "r_pm_per_V": {"r42": -1.66, "r23": -1.42, "r51": 1.29, "r13": 1.07, "r33": -0.46, "r11": -0.34, "r53": 0.12, "r31": 0.1, "r62": 0.08, "r21": 0.05}, "electrons_parts_pm_per_V": {"r42": -1.33, "r23": -1.39, "r51": 0.84, "r13": 0.91, "r33": -0.48, "r11": -0.41}, "ions_parts_pm_per_V": {"r42": -0.33, "r23": -0.03, "r51": 0.44, "r13": 0.16, "r33": 0.02, "r11": 0.07}, "refractive_indices_for_light_polarised": {"at θ = 84° from z and φ = 180° from x": 2.754, "along b": 2.804, "at θ = 6° from z and φ = 0° from x": 2.872}}, "structure": {"cell": {"a": 7.674, "b": 7.729, "c": 6.656, "beta": 124.82}, "sites": [["Cu", "4b", 0, 0.235, 0], ["Zn", "2a", 0.4854, 0, 0.4802], ["Si", "2a", 0.9984, 0, 0.4817], ["Se", "2a", 0.6321, 0, 0.2303], ["Se", "4b", 0.1197, 0.2372, 0.736], ["S", "2a", 0.1079, 0, 0.2447]], "relaxed_in": "r²SCAN", "starting_structure": "a calculated one from the Open Quantum Materials Database"}, "ground_state": {"method": "r²SCAN", "program": "dft", "energy_above_hull_meV_per_atom": 10, "magnetic_order": "none"}, "notes_on_the_results": {"notes": ["The electrons' response keeps r²SCAN's own gap, which is about 1.0 eV on its k-mesh, though a mesh can miss the band edges. The cell is clamped, as above its acoustic resonances, so the part that a piezoelectric strain adds is left out.", "The product n³r is largest for about the same light and field as r.", "The ratio of n³r to the clamped permittivity along the field is largest for about the same light and field as r."]}, "run_times": {"this_property": ["r²SCAN DFPT Raman tensors and χ⁽²⁾ with their ground state (8 atoms, 100 k-points, 1,440-point k-mesh for the density and further k-points of its own for the field's response): 30 min on 16 vCPUs (AMD EPYC).", "r²SCAN DFPT Γ-point phonons, permittivity and Born charges with their ground state (8 atoms, 128 k-points, 432-point k-mesh for the density and further k-points of its own for the field's response): 1.8 min on 16 vCPUs (AMD EPYC).", "Together these used 8.6 vCPU-hours."]}}